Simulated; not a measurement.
{"formula": "Lu4Al2O9", "space_group": "P2_1/c", "property": "spin–orbit splittings at the band edges", "method": {"name": "r²SCAN with spin–orbit coupling", "program": "dft", "known_error": "In our tests on 11 semiconductors with no atom heavier than tellurium, r²SCAN's split-off energies were typically 5% under the measured ones (in Carrier and Wei, arXiv:cond-mat/0403409), while its gaps are usually too narrow, and its spin splittings have had only one test against measurement (Sakano et al., arXiv:1205.3005)."}, "notes": ["The bands, and so the gap, were made self-consistent with spin–orbit coupling, with no atom moved.", "The crystal has an inversion, which with time reversal keeps every level twofold, so no band's spins are split.", "r²SCAN puts lutetium's filled 4f level too high, so it may form the valence top here or mix into it, where a real crystal's doesn't.", "The remaining notes are on the crystal's structure and ground state.", "The gap in r²SCAN is typically 20 to 30% too narrow, by our tests."], "values": {"r²SCAN_gap_without_the_coupling_eV": 4.66, "r²SCAN_gap_with_the_coupling_eV": 4.45, "valence_top_at": "Γ", "conduction_bottom_at": "Γ", "valence_spin_splitting_meV": 0, "valence_spin_splitting_coefficient_α_eV_Å": 0, "conduction_spin_splitting_meV": 0, "conduction_spin_splitting_coefficient_α_eV_Å": 0}, "structure": {"cell": {"a": 7.167, "b": 10.219, "c": 11.019, "beta": 107.87}, "sites": [["Lu", "4e", 0.0859, 0.1161, 0.412], ["Lu", "4e", 0.234, 0.6176, 0.7164], ["Lu", "4e", 0.2748, 0.0994, 0.8022], ["Lu", "4e", 0.4074, 0.633, 0.0563], ["Al", "4e", 0.0874, 0.6736, 0.3885], ["Al", "4e", 0.4514, 0.1686, 0.1231], ["O", "4e", 0.0278, 0.5144, 0.3355], ["O", "4e", 0.037, 0.237, 0.7465], ["O", "4e", 0.1149, 0.7383, 0.5402], ["O", "4e", 0.1895, 0.0057, 0.607], ["O", "4e", 0.3167, 0.2353, 0.9776], ["O", "4e", 0.3197, 0.7228, 0.3845], ["O", "4e", 0.3339, -0.0002, 0.3899], ["O", "4e", 0.4313, 0.0009, 0.1388], ["O", "4e", 0.4754, 0.2488, 0.7674]], "relaxed_in": "r²SCAN", "starting_structure": "a calculated one from the Materials Project"}, "ground_state": {"method": "r²SCAN", "program": "dft", "energy_above_hull_meV_per_atom": 42, "magnetic_order": "none"}, "notes_on_the_results": {"notes": ["Without the coupling, neither edge is a threefold level that lies clear of the other bands, so no split-off energy is given."]}, "run_times": {"this_property": ["r²SCAN+SOC single point with band energies (60 atoms, 16 k-points, with a search for the band edges over many further k-points): 69 s on 16 vCPUs (AMD EPYC)."]}}